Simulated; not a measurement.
{"formula": "Lu3Ir3Ga8", "space_group": "Immm", "property": "relaxed structure and formation energy", "method": {"name": "r²SCAN", "program": "dft", "known_error": "On alloys and other crystals with few anions or none in our tests, it missed measured formation enthalpies by 0.05 eV per atom and volumes by 1.5% on average. Its competing phases and elements may have used any of our builds. Put on one zero, their energies agreed within 0.13 meV per atom in nine of ten, but about one magnetic run in fifty ended in another state."}, "notes": ["A learned potential took the relaxation's first steps, and DFT finished it. No distortion of lower symmetry was looked for, except any that an order of spins or orbitals brings, so the crystal may be unstable against one.", "The values with spin–orbit coupling rest on a further run, with no atom moved. All the others leave it out.", "The hull is built from a list of measured and predicted phases of these elements, in the same method. Most of those were relaxed by a learned potential and then loosely by DFT, which in a few left the potential's cell as it was.", "In our tests the cohesive energies of 22 transition metals missed by 0.4 eV per atom on average, and a compound carries its elements' errors in proportion.", "The states at the Fermi level are averaged over about 0.1 eV.", "A label such as Lu1 counts that element's sites, in the structure's order.", "The formation energy is relative to hcp Lu (ferromagnetic in r²SCAN, unlike the real metal; the moments lower that metal by about 25 meV per Lu atom), fcc Ir and α-Ga.", "Our list of phases has no other structure of this formula, so none was compared."], "values": {"formation_energy_eV_per_atom": -0.689, "energy_above_hull_meV_per_atom": 73, "cohesive_energy_eV_per_atom": 4.77, "band_gap_eV": 0.0, "states_at_fermi_level_per_eV_per_atom": 0.41, "unenhanced_sommerfeld_coefficient_mJ_per_K2_per_mol_of_atoms": 0.97, "density_g_per_cm3": 11.3, "volume_Å3_per_atom": 17.42, "magnetic_order": "none", "formation_energy_with_spin_orbit_eV_per_atom": -0.683, "band_gap_with_spin_orbit_eV": 0.0, "states_at_fermi_level_with_spin_orbit_per_eV_per_atom": 0.4, "dimensions_of_bonding": 3, "is_polar": false, "nearest_neighbours_Å": {"Ga–Ga": 2.49, "Ir–Ga": 2.54, "Lu–Ir": 2.9, "Lu–Ga": 2.98}, "neighbours": {"Lu1": "12 Ga (4 at 3.15 and 8 at 3.19 Å) and 4 Ir at 3.38 Å", "Lu2": "4 Ir (2 at 2.90 and 2 at 2.98 Å) and 8 Ga (4 at 2.98 and 4 at 3.11 Å)", "Ir1": "4 Ga at 2.58 Å, 4 Lu at 2.90 Å and 4 Ir at 2.99 Å [distorted cuboctahedron]", "Ir2": "6 Ga (2 at 2.54 and 4 at 2.56 Å), 4 Lu (2 at 2.98 and 2 at 3.38 Å) and 2 Ir at 2.99 Å", "Ga1": "3 Ir (2 at 2.56 and 1 at 2.58 Å), 3 Ga (2 at 2.62 and 1 at 2.64 Å) and 3 Lu (2 at 2.98 and 1 at 3.15 Å) [1 more Ga at 3.03 Å]", "Ga2": "4 Ga (1 at 2.49, 2 at 2.62 and 1 at 2.64 Å), 1 Ir at 2.54 Å and 4 Lu (2 at 3.11 and 2 at 3.19 Å)"}, "lowest_mixture_of_other_formulas": [{"formula": "Lu2Ir3Ga9", "space_group": "Cmcm", "share_of_atoms": 0.625, "formation_energy_eV_per_atom": -0.687, "structure_is_by_analogy": true}, {"formula": "Lu6Ir5Ga7", "space_group": "P6_3/mcm", "share_of_atoms": 0.232, "formation_energy_eV_per_atom": -0.937, "structure_is_by_analogy": true}, {"formula": "Lu3IrGa5", "space_group": "P-62m", "share_of_atoms": 0.143, "formation_energy_eV_per_atom": -0.812, "structure_is_by_analogy": true}], "energy_above_that_mixture_meV_per_atom": 73}, "structure": {"cell": {"a": 4.122, "b": 9.687, "c": 12.214}, "sites": [["Lu", "2a", 0, 0, 0], ["Lu", "4i", 0, 0, 0.3328], ["Ir", "2d", 0.5, 0, 0.5], ["Ir", "4h", 0, 0.2236, 0.5], ["Ga", "8l", 0, 0.2848, 0.1241], ["Ga", "8l", 0, 0.3715, 0.3287]], "relaxed_in": "r²SCAN", "before_relaxation": {"source": "a calculated one from the Materials Project", "space_group": "Immm", "cell": {"a": 4.125, "b": 9.696, "c": 12.206}, "sites": [["Lu", "2a", 0, 0, 0], ["Lu", "4i", 0, 0, 0.3345], ["Ir", "2d", 0.5, 0, 0.5], ["Ir", "4h", 0, 0.2235, 0.5], ["Ga", "8l", 0, 0.2846, 0.1241], ["Ga", "8l", 0, 0.3718, 0.3287]]}}, "notes_on_the_results": {"notes": ["The relaxed crystal is itself among the listed phases, one from the Materials Project, and the Materials Project or the COD lists a sample in its space group.", "No lower state came from starting with parallel or opposed spins."]}, "run_times": {"relaxation_and_ground_state": ["r²SCAN single point, 11 runs: from 10 s (14 atoms, 144 k-points, light settings) to 83 s (28 atoms, 72 k-points, spin-polarised, light settings) on 4 vCPUs, summing to 6.0 min.", "r²SCAN single point, 2 runs: 14 s (14 atoms, 375 k-points) and 25 s (28 atoms, 80 k-points, spin-polarised, light settings) on 16 vCPUs (AMD EPYC).", "r²SCAN relaxation (14 atoms, 160 k-points, 6 steps): 47 s on 4 vCPUs (Intel Xeon 6975P-C).", "r²SCAN single point with band energies (14 atoms, 192 k-points, bands at 166 k-points): 41 s on 4 vCPUs (Intel Xeon 6975P-C).", "r²SCAN single point with density of states (14 atoms, 81 k-points, 648-point k-mesh for the density of states): 24 s on 4 vCPUs (Intel Xeon 6975P-C).", "r²SCAN+SOC single point with density of states (14 atoms, 81 k-points, 648-point k-mesh for the density of states): 55 s on 16 vCPUs (Intel Xeon).", "Together these used 57 vCPU-minutes."]}}